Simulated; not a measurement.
{"molecule": "V(NH2)2", "what": "How diamidovanadium ionises, takes up an electron and breaks into ions, in the gas", "formula": "H4N2V", "ligands": {"NH2": "amido"}, "about": "Each species is calculated as one molecule in vacuum, in its lowest form found. Molecules are chosen to fill series, and some have never been made.", "series": ["The ions of M(NH2)2, in the gas", "The ions of VX2, in the gas", "The ions of VCp₂₋ₙ(NH2)ₙ, in the gas", "The ions of V(NH2)ₙ, in the gas", "Ions by the loss of NH2 from M(NH2)2, in the gas", "Ions by the loss of X from VX2, in the gas", "Ions by the loss of NH2 from V(NH2)ₙ, in the gas"], "method": {"program": "PySCF 2.15.1, with density fitting. Our own code converges most of its orbitals, by direct minimisation, moves the atoms, and does some of its sums in a faster order.", "structures": "Relaxed in ωB97X-D3(BJ) and def2-TZVP (def2-SVP on C and H past 12 atoms), with core potentials beyond Kr, and with diffuse s and p functions for an anion. Differences of its forces gave the harmonic vibrations. Hirshfeld's charges and spins rest on spherical, spin-restricted Hartree–Fock atoms in their ground configurations, with fractional fillings.", "search": "A neutral's shapes, conformers and spins were searched with the learned potential OrbMol-v2, and then with DFT. Each ion was relaxed in its likely spins, first in def2-SVP, from the neutral's structure, from forms that the potential proposed and, with up to 8 atoms, from stretched and bent ones. It's the lowest form that any start reached, even if its bonds changed. Other isomers weren't searched for, and may lie lower.", "energies": "Differences of single points on those structures, with all electrons and scalar relativity (X2C), in x2c-TZVPPall with diffuse s, p and d functions (on H, x2c-TZVPall with a diffuse s). Each electronic state is the lowest found in ωB97X-D3(BJ), and the other methods start from it. Open shells are unrestricted, and so is a singlet where that was found to lower it. The main method is ωB97M-V, whose VV10 term is added after convergence, and B2GP-PLYP is a double hybrid. Each species has the spin that is lowest in ωB97M-V, unless all three other functionals put another lower. PBE0, and r²SCAN more so, tend to spread a hole or an extra electron too widely, which makes such ions too stable. An anion counts only if it holds its electron, in ωB97M-V and at its own structure, since the energy of one that doesn't depends on the basis.", "CCSD(T)": "On BHandHLYP's determinant of the same state, in x2c-QZVPPall with diffuse s to f functions (on H, x2c-TZVPPall with diffuse s and p). The empty orbitals are cut to the natural ones with fillings over about 10⁻⁴, and MP2 adds the rest. The valence is correlated, with the outer core of groups 1 to 12 and the filled d shell of groups 13 and 14. It isn't extrapolated to a complete basis.", "shared_terms": "Every method's value includes the same spin–orbit shift, from two-component X2C with Boettger's screening, in a split-valence basis, with 30% exact and 70% non-collinear Slater exchange, whose spin part is scaled where a transition metal's spin would otherwise change. In tests that scaling itself lowered a state by up to 0.14 eV (2% of an ionisation energy), and which states had it isn't recorded. The shift can also miss much of a degenerate level's lowering, which matters most in small radicals of heavy metals. Adiabatic values and thresholds are for 0 K, with the same unscaled zero-point energies. Vertical ones have none. An affinity is positive where the anion lies below the neutral.", "neutrals_whose_search_was_refined_in_PBE0-D3(BJ)_in_dft": ["NH2"]}, "checks_against_measurements": ["On 24 measured vertical ionisation energies of transition metals' compounds (d⁰ and d¹⁰ halides and oxides, metallocenes and two carbonyls), ωB97M-V is off by a mean of 0.22 eV (2.3%), which passes the limit of 5% that was set beforehand, as do its trends. It had no case like this one, so this counts as unchecked.", "On 23 measured adiabatic ionisation energies of transition metals' compounds (small oxides, carbonyls, Cp compounds and three monofluorides), ωB97M-V is off by a mean of 0.22 eV (2.9%), which passes the limit of 5% that was set beforehand, as do its trends. It had no case like this one, so this counts as unchecked.", "On 36 measured adiabatic electron affinities of transition metals' compounds (mostly oxides and carbonyls, with only two halides), ωB97M-V is off by a mean of 0.20 eV (9.8%), which passes the limit of 12% that was set beforehand, as do its trends. It had no case like this one, so this counts as unchecked.", "On 14 measured vertical detachment energies (two thirds of them of metal halides' closed-shell anions), ωB97M-V is off by a mean of 0.13 eV (2.7%), but that is too few to judge. It gave no value for 1 more. Its mean signed error is -2.0%, and its largest is 0.22 eV. Its differences between related molecules are 17% off, and 5 of the 5 that are clearly not zero have the right sign. The other methods' mean errors are PBE0-D3(BJ) 11.1% on 14, r²SCAN-D4 15.0% on 14, B2GP-PLYP-D3(BJ) 5.4% on 14, CCSD(T) 1.2% on 14.", "On 16 measured thresholds of dissociative ionisation (of halomethanes, three hydrides and three carbonyls), ωB97M-V is off by a mean of 0.25 eV (2.1%), which passes the limit of 3% that was set beforehand, as do its trends. It had no case like this one, so this counts as unchecked.", "Vertical affinities and the other thresholds have no check of their own."], "check_of_the_search": "120 of these molecules, of up to 25 atoms, were drawn at random and calculated again from other starts, with twice the search. Of 63 main-group ones, 59 kept their ionisation energies and adiabatic affinity within 0.05 eV (about 0.5% of an ionisation energy), and in 1 a value changed by over 0.2 eV or only one search found the ion. Of 57 with a transition metal, 54 kept their ionisation energies and adiabatic affinity within 0.05 eV (about 0.5% of an ionisation energy), and in none a value changed by over 0.2 eV or only one search found the ion.", "check_in_a_second_code": "Psi4 1.11 repeated ωB97M-V's single points for 56 small molecules drawn at random, from its own first guess and with no search for the electronic state. Of 99 adiabatic ionisation energies and affinities, 88 agree within 0.02 eV (about 0.2% of an ionisation energy, or 1% of an affinity), and 9 differ by over 0.1 eV. In 8 of those Psi4's total energies are the higher, as they would be if it stopped in a higher state. The median difference is 0.3 meV. ", "doubts": ["Some of these results are doubtful; see the notes after them."], "ionisation": {"vertical_ionisation_energy": {"eV": {"ωB97M-V": 7.23, "PBE0-D3(BJ)": 7.2, "r²SCAN-D4": 7.19, "B2GP-PLYP-D3(BJ)": 7.2, "CCSD(T)": 7.27}, "agreement": "They agree on its sign, and span 0.08 eV (1% of ωB97M-V's).", "of_which_eV": {"spin–orbit": 0.0}}, "adiabatic_ionisation_energy": {"eV": {"ωB97M-V": 6.96, "PBE0-D3(BJ)": 6.9, "r²SCAN-D4": 6.73, "B2GP-PLYP-D3(BJ)": 6.88, "CCSD(T)": 6.89}, "agreement": "They agree on its sign, and span 0.23 eV (3% of ωB97M-V's).", "of_which_eV": {"zero-point": 0.05, "spin–orbit": 0.0}}, "the_ion's_relaxation_from_the_neutral's_structure_in_ωB97M-V_eV": -0.31, "the_orbital_that_is_emptied_in_ωB97M-V": {"percent_on": {"V 3d": 58, "V 4s": 36, "N 2p": 4}, "rms_radius_Å": 1.4, "without_that_electron_it_is_a": "triplet"}}, "attachment": {"vertical_electron_affinity": {"eV": {"ωB97M-V": 0.24, "PBE0-D3(BJ)": 0.15, "r²SCAN-D4": 0.13, "B2GP-PLYP-D3(BJ)": 0.12, "CCSD(T)": 0.28}, "agreement": "They agree on its sign, and span 0.16 eV (67% of ωB97M-V's).", "of_which_eV": {"spin–orbit": 0.0}}, "adiabatic_electron_affinity": {"eV": {"ωB97M-V": 0.23, "PBE0-D3(BJ)": 0.34, "r²SCAN-D4": 0.29, "B2GP-PLYP-D3(BJ)": 0.24, "CCSD(T)": 0.3}, "agreement": "They agree on its sign, and span 0.11 eV (48% of ωB97M-V's).", "of_which_eV": {"zero-point": 0.04, "spin–orbit": 0.0}}, "anion's_vertical_detachment_energy": {"eV": {"ωB97M-V": 0.54, "PBE0-D3(BJ)": 0.76, "r²SCAN-D4": 0.7, "B2GP-PLYP-D3(BJ)": 0.6, "CCSD(T)": 0.72}, "agreement": "They agree on its sign, and span 0.22 eV (41% of ωB97M-V's).", "of_which_eV": {"spin–orbit": 0.0}}, "the_ion's_relaxation_from_the_neutral's_structure_in_ωB97M-V_eV": 0.05, "the_extra_electron's_orbital_in_the_relaxed_anion_in_ωB97M-V": {"percent_on": {"V 3d": 61, "V 4s": 30, "beyond the free atoms' filled and partly filled shells": 6}, "rms_radius_Å": 2.0, "without_that_electron_it_is_a": "quartet"}}, "breaking": {"a_threshold_is": "The least energy that an electron has to bring, for two parts at rest in their lowest forms. An ion can appear later than that, since no barrier or rate of breaking is calculated, and attachment happens only at the molecule's resonances, which aren't calculated either. A negative threshold means that the step gives out energy. To break a bond into neutrals or an ion pair, an electron usually has to excite the molecule first, which can take several eV more than the energy given. Only the breaks that are listed were calculated, and another, such as one within a ligand or the loss of H2 or HX, may need less.", "breaks": [{"parts": [{"species": "V(NH2)", "name": "amidovanadium", "spins": {"V(NH2)": "quintet", "V(NH2)⁺": "quartet", "V(NH2)⁻": "quartet"}, "in_ωB97M-V_eV": {"adiabatic ionisation energy": 6.48, "adiabatic electron affinity": 0.61}}, {"species": "NH2", "name": "amino radical", "spins": {"NH2": "doublet", "NH2⁺": "triplet", "NH2⁻": "singlet"}, "in_ωB97M-V_eV": {"adiabatic ionisation energy": 11.11, "adiabatic electron affinity": 0.67}}], "thresholds": [{"bond dissociation energy at 0 K": "V(NH2)2 → V(NH2) + NH2", "eV": {"ωB97M-V": 3.73, "PBE0-D3(BJ)": 3.59, "r²SCAN-D4": 3.63, "B2GP-PLYP-D3(BJ)": 3.77, "CCSD(T)": 3.91}, "agreement": "They agree on its sign, and span 0.32 eV (9% of ωB97M-V's).", "of_which_eV": {"zero-point": -0.15, "spin–orbit": 0.0}}, {"dissociative ionisation": "e⁻ + V(NH2)2 → V(NH2)⁺ + NH2 + 2 e⁻", "eV": {"ωB97M-V": 10.21, "PBE0-D3(BJ)": 10.22, "r²SCAN-D4": 10.32, "B2GP-PLYP-D3(BJ)": 10.24, "CCSD(T)": 10.46}, "agreement": "They agree on its sign, and span 0.25 eV (2% of ωB97M-V's).", "of_which_eV": {"zero-point": -0.13, "spin–orbit": 0.0}, "dissociation_energy_of_V(NH2)2⁺_into_these_in_ωB97M-V_eV": 3.25}, {"dissociative ionisation": "e⁻ + V(NH2)2 → V(NH2) + NH2⁺ + 2 e⁻", "eV": {"ωB97M-V": 14.84, "PBE0-D3(BJ)": 14.68, "r²SCAN-D4": 14.71, "B2GP-PLYP-D3(BJ)": 14.85, "CCSD(T)": 15.03}, "agreement": "They agree on its sign, and span 0.35 eV (2% of ωB97M-V's).", "of_which_eV": {"zero-point": -0.21, "spin–orbit": 0.0}, "dissociation_energy_of_V(NH2)2⁺_into_these_in_ωB97M-V_eV": 7.87}, {"dissociative attachment": "e⁻ + V(NH2)2 → V(NH2)⁻ + NH2", "eV": {"ωB97M-V": 3.12, "PBE0-D3(BJ)": 3.15, "r²SCAN-D4": 3.25, "B2GP-PLYP-D3(BJ)": 3.19, "CCSD(T)": 3.17}, "agreement": "They agree on its sign, and span 0.13 eV (4% of ωB97M-V's).", "of_which_eV": {"zero-point": -0.17, "spin–orbit": 0.0}, "dissociation_energy_of_V(NH2)2⁻_into_these_in_ωB97M-V_eV": 3.35}, {"dissociative attachment": "e⁻ + V(NH2)2 → V(NH2) + NH2⁻", "eV": {"ωB97M-V": 3.06, "PBE0-D3(BJ)": 3.05, "r²SCAN-D4": 3.09, "B2GP-PLYP-D3(BJ)": 3.12, "CCSD(T)": 3.18}, "agreement": "They agree on its sign, and span 0.13 eV (4% of ωB97M-V's).", "of_which_eV": {"zero-point": -0.16, "spin–orbit": 0.0}, "dissociation_energy_of_V(NH2)2⁻_into_these_in_ωB97M-V_eV": 3.29}, {"ion pair": "e⁻ + V(NH2)2 → V(NH2)⁺ + NH2⁻ + e⁻", "eV": {"ωB97M-V": 9.54, "PBE0-D3(BJ)": 9.68, "r²SCAN-D4": 9.78, "B2GP-PLYP-D3(BJ)": 9.59, "CCSD(T)": 9.74}, "agreement": "They agree on its sign, and span 0.24 eV (3% of ωB97M-V's).", "of_which_eV": {"zero-point": -0.14, "spin–orbit": 0.0}}]}], "notes": ["In ωB97M-V the lowest dissociative ionisation here is e⁻ + V(NH2)2 → V(NH2)⁺ + NH2 + 2 e⁻, at 10.21 eV. It's the lowest in the other methods too.", "In ωB97M-V the lowest dissociative attachment here is e⁻ + V(NH2)2 → V(NH2) + NH2⁻, at 3.06 eV. Another is lower in CCSD(T)."]}, "structures": [{"species": "V(NH2)2", "spin": "quartet", "⟨S²⟩_in_ωB97M-V": 3.77, "spins_relaxed": ["doublet", "quartet"], "starts_relaxed": {"by the learned potential": 38, "by DFT": 12}, "in_ωB97X-D3(BJ)": {"parts": [{"part": "V", "count": 1, "Hirshfeld_charge_e": 0.4, "Hirshfeld_spin": 2.98}, {"part": "NH2", "count": 2, "distances_Å": {"V–N": 1.899}, "Hirshfeld_charge_e": -0.2, "Hirshfeld_spin": 0.01}], "angles_degrees": {"N–V–N": [140]}, "zero_point_energy_eV": 1.315, "harmonic_wavenumbers_cm⁻¹": "119 123 248 436 453 499 506 623 693 1556 1558 3553 3554 3643 3643", "atoms_Å": "V 0.000 0.000 0.000; N -0.800 1.484 0.874; H -0.290 2.280 1.241; H -1.758 1.564 1.187; N -0.114 -1.895 -0.065; H -0.113 -2.441 -0.919; H -0.337 -2.520 0.697"}}, {"species": "V(NH2)2⁺", "spin": "triplet", "⟨S²⟩_in_ωB97M-V": 2.07, "spins_relaxed": ["singlet", "triplet", "quintet"], "electronic_energies_of_other_low_spins_over_this_one_eV": {"singlet": {"ωB97M-V": 0.49, "PBE0-D3(BJ)": 0.51, "r²SCAN-D4": 0.55, "B2GP-PLYP-D3(BJ)": 0.52, "note": "This is a mixture of spins (⟨S²⟩ is 0.96 in ωB97M-V), so the pure singlet's gap may differ much. It's probably about twice as large."}}, "starts_relaxed": {"by the learned potential": 48, "by DFT": 11}, "in_ωB97X-D3(BJ)": {"parts": [{"part": "V", "count": 1, "Hirshfeld_charge_e": 0.87, "Hirshfeld_spin": 2.15}, {"part": "NH2", "count": 2, "distances_Å": {"V–N": 1.797}, "Hirshfeld_charge_e": 0.07, "Hirshfeld_spin": -0.07}], "angles_degrees": {"N–V–N": [108]}, "zero_point_energy_eV": 1.36, "harmonic_wavenumbers_cm⁻¹": "128 200 265 529 595 644 689 768 773 1555 1569 3503 3510 3605 3607", "atoms_Å": "V 0.000 0.000 0.000; N -1.037 1.072 1.001; H -1.065 2.086 0.907; H -1.710 0.784 1.704; N -0.670 -1.665 0.089; H -0.462 -2.398 -0.587; H -1.343 -2.014 0.764"}}, {"species": "V(NH2)2⁻", "spin": "quintet", "⟨S²⟩_in_ωB97M-V": 6.01, "spins_relaxed": ["singlet", "triplet", "quintet"], "electronic_energies_of_other_low_spins_over_this_one_eV": {"triplet": {"ωB97M-V": -0.06, "PBE0-D3(BJ)": 0.16, "r²SCAN-D4": 0.14, "B2GP-PLYP-D3(BJ)": 0.08, "note": "This is a mixture of spins (⟨S²⟩ is 2.47 in ωB97M-V), so the pure triplet's gap may differ much."}}, "starts_relaxed": {"by the learned potential": 48, "by DFT": 14}, "in_ωB97X-D3(BJ)": {"parts": [{"part": "V", "count": 1, "Hirshfeld_charge_e": -0.22, "Hirshfeld_spin": 3.82}, {"part": "NH2", "count": 2, "distances_Å": {"V–N": 1.986}, "Hirshfeld_charge_e": -0.39, "Hirshfeld_spin": 0.09}], "angles_degrees": {"N–V–N": [144]}, "zero_point_energy_eV": 1.274, "harmonic_wavenumbers_cm⁻¹": "92 216 260 320 335 459 476 509 560 1552 1554 3517 3518 3592 3594", "atoms_Å": "V 0.000 0.000 0.000; N -0.835 1.602 0.825; H -0.603 2.001 1.728; H -1.623 2.124 0.459; N -0.102 -1.980 -0.111; H -0.676 -2.517 -0.752; H 0.350 -2.640 0.511"}}], "notes_on_the_results": {"doubts": ["The methods disagree on the spin of V(NH2)2⁻: the triplet is lower in ωB97M-V, by up to 0.06 eV. The relaxed V(NH2)2⁻ is taken as the quintet in every method.", "In the reference determinant of B2GP-PLYP-D3(BJ), V(NH2)2⁺ at the neutral's structure is a mixture of spins (⟨S²⟩ is 2.21, against 2.00 for a pure triplet), which makes B2GP-PLYP-D3(BJ) less sure.", "In ωB97M-V, V(NH2)2⁻ at the neutral's structure is a mixture of spins (⟨S²⟩ is 2.44, against 2.00 for a pure triplet), and no energy is corrected for that.", "In ωB97M-V the relaxed V(NH2)2⁻ is 0.05 eV higher than at the neutral's structure, so it isn't that method's lowest form."]}, "run_times": ["search over shapes, conformers and spins, with the learned potential OrbMol-v2, 2 runs (4 to 7 atoms): 16 to 19 s each on 4 vCPUs (AMD EPYC).", "ωB97X-D3(BJ) relaxations of a neutral species, with its vibrations, and its single points in four functionals and with spin–orbit coupling, and its ions at that structure, its Hartree–Fock orbitals and its dipole in small fields, in PySCF, 3 runs (3 to 7 atoms): 36 to 634 s each on 4 vCPUs (AMD EPYC).", "CCSD(T) in a quadruple-zeta basis, in PySCF, 6 runs (7 atoms): 127 to 551 s each on 8 vCPUs (AMD EPYC, Intel Xeon).", "search over the ions' shapes, conformers and spins, with the learned potential OrbMol-v2, 3 runs (3 to 7 atoms): 16 to 56 s each on 4 vCPUs (AMD EPYC).", "ωB97X-D3(BJ) relaxations of a cation, with its vibrations, and its single points in four functionals and with spin–orbit coupling, in PySCF, 3 runs (3 to 7 atoms): 22 to 971 s each on 4 vCPUs (AMD EPYC).", "ωB97X-D3(BJ) relaxations of an anion, with its vibrations, and its single points in four functionals and with spin–orbit coupling, in PySCF, 3 runs (3 to 7 atoms): 26 to 1,097 s each on 4 vCPUs (AMD EPYC).", "CCSD(T) in a quadruple-zeta basis, in PySCF, 6 runs (3 to 4 atoms): 9 to 210 s each on 4 vCPUs (AMD EPYC)."]}